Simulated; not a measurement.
{"formula": "BaZrSe3", "space_group": "P6_3/mmc", "property": "phonon spectrum", "method": {"name": "harmonic phonons by finite displacements in r²SCAN+rVV10", "program": "Our DFT code for the forces and phonopy 4.13 for the interpolation, with our own scripts for the force constants and sums", "known_error": "In our tests of r²SCAN, 11 of 136 crystals with a measured structure had an imaginary mode, and in 7 crystals whose lowest mode was at 20i to 73i cm⁻¹, VASP's lay within 9 cm⁻¹ of it."}, "notes": ["The force constants are from frozen waves at 4 distinct wavevectors, on a superlattice that is at least 12 Å across.", "The electrons are smeared by 0.15 eV, which weakens any anomaly that comes from the Fermi surface.", "The zone's boundary is listed only where a wave doubles the cell.", "In a metal an imaginary mode can depend on the functional: in our test on a compound without moments, one of about 70i cm⁻¹ in r²SCAN was a real 75 in PBEsol.", "The k-points can move a metal's low modes far: in our tests a denser mesh raised one by half in one metal, and made a large imaginary one real in another.", "The dispersion's lines are in the reciprocal axes of the conventional cell, and run from Γ up to the wave that doubles the primitive cell. A point with * is interpolated, which is least sure for the lowest branches, and can make a real mode imaginary.", "A negative frequency is an imaginary one.", "The remaining notes are on the crystal's structure and ground state.", "A real form can lie above another if it is made at high pressure or temperature. DFT can also misrank two forms, as r²SCAN puts rutile above anatase, and hcp Co above bcc."], "caution": "Some of these results are doubtful; see the notes after them.", "values": {"has_imaginary_modes": true, "most_imaginary_frequency_cm-1": -41, "most_imaginary_at": "Γ", "highest_frequency_cm-1": 305, "optical_frequencies_at_gamma_cm-1": [-41, -41, -36, -2, 12, 30, 51, 51, 53, 53, 80, 98, 98, 119, 119, 125, 125, 153, 153, 174, 174, 180, 182, 209, 209, 223, 305], "frequencies_at_zone_boundary_cm-1": {"M": [-34, -33, -21, 21, 29, 38, 44, 45, 48, 53, 76, 76, 77, 83, 98, 108, 117, 122, 126, 129, 153, 155, 167, 174, 178, 197, 212, 221, 260, 287], "A": [-16, -16, 16, 16, 16, 16, 30, 30, 54, 54, 54, 54, 107, 107, 107, 107, 122, 122, 134, 134, 134, 134, 191, 191, 191, 191, 205, 205, 259, 259], "L": [18, 18, 21, 21, 46, 46, 50, 50, 70, 70, 71, 71, 98, 98, 112, 112, 118, 118, 138, 138, 145, 145, 194, 194, 194, 194, 221, 221, 238, 238]}, "dispersion_cm-1": {"(ζ, 0, 0)": {"ζ = 0": [-41, -41, -36, -2, 0, 0, 0, 12, 30, 51, 51, 53, 53, 80, 98, 98, 119, 119, 125, 125, 153, 153, 174, 174, 180, 182, 209, 209, 223, 305], "ζ = 1/4*": [-37, -31, -22, 12, 16, 21, 35, 44, 46, 48, 51, 61, 71, 82, 97, 106, 115, 122, 126, 127, 153, 154, 169, 174, 179, 190, 207, 216, 246, 296], "ζ = 1/2": [-34, -33, -21, 21, 29, 38, 44, 45, 48, 53, 76, 76, 77, 83, 98, 108, 117, 122, 126, 129, 153, 155, 167, 174, 178, 197, 212, 221, 260, 287]}, "(ζ, ζ, 0)": {"ζ = 0": [-41, -41, -36, -2, 0, 0, 0, 12, 30, 51, 51, 53, 53, 80, 98, 98, 119, 119, 125, 125, 153, 153, 174, 174, 180, 182, 209, 209, 223, 305], "ζ = 1/3*": [-35, -26, -26, 35, 35, 41, 51, 51, 58, 65, 65, 72, 74, 83, 103, 103, 120, 120, 128, 128, 154, 154, 164, 178, 184, 184, 209, 250, 250, 283], "ζ = 1/2": [-34, -33, -21, 21, 29, 38, 44, 45, 48, 53, 76, 76, 77, 83, 98, 108, 117, 122, 126, 129, 153, 155, 167, 174, 178, 197, 212, 221, 260, 287]}, "(0, 0, ζ)": {"ζ = 0": [-41, -41, -36, -2, 0, 0, 0, 12, 30, 51, 51, 53, 53, 80, 98, 98, 119, 119, 125, 125, 153, 153, 174, 174, 180, 182, 209, 209, 223, 305], "ζ = 1/4*": [-30, -10, -10, 3, 4, 4, 20, 32, 50, 50, 54, 54, 72, 97, 97, 116, 116, 128, 128, 146, 146, 153, 155, 180, 180, 200, 204, 204, 224, 297], "ζ = 1/2": [-16, -16, 16, 16, 16, 16, 30, 30, 54, 54, 54, 54, 107, 107, 107, 107, 122, 122, 134, 134, 134, 134, 191, 191, 191, 191, 205, 205, 259, 259]}}, "density_of_states": {"bin_width_cm-1": 20, "percent_of_modes": [5, 8, 15, 9, 5, 10, 10, 8, 3, 9, 6, 3, 2, 1, 2, 0], "percent_imaginary": 5.1}, "mean_frequency_cm-1": null, "zero_point_energy_meV_per_atom": null, "vibrational_entropy_J_per_K_mol_atoms": null, "isochoric_heat_capacity_J_per_K_mol_atoms": null}, "structure": {"cell": {"a": 7.161, "c": 6.389}, "sites": [["Ba", "2c", "1/3", "2/3", 0.25], ["Zr", "2a", 0, 0, 0], ["Se", "6h", 0.8268, 0.6536, 0.25]], "relaxed_in": "r²SCAN+rVV10", "starting_structure": "a calculated one from the Materials Project"}, "ground_state": {"method": "r²SCAN+rVV10", "program": "our DFT code", "energy_above_hull_meV_per_atom": 76, "magnetic_order": "none"}, "notes_on_the_results": {"notes": ["The imaginary modes weren't calculated again with more k-points, although too few can make one where the bands are steep.", "There are imaginary modes at 3 of the 4 wavevectors that were calculated. The lowest calculated mode is 41i cm⁻¹ at Γ. It has 79% of its kinetic energy on Zr and 21% on Se. Zr moves furthest. So the crystal, as calculated, would distort at 0 K, unless zero-point motion prevents it. Heat can make such a structure stable, which harmonic phonons can't show.", "The sums over the modes don't count as values, since they need every mode to be real. With every imaginary mode, which is 5.1% of all, taken as a real one of the same size, the sums over the zone give a mean frequency of 112 cm⁻¹, a zero-point energy of 20.9 meV per atom, and at 298 K an entropy of 47.9 and a heat capacity of 24.1 J/(K·mol of atoms).", "It's calculated as a metal, without LO–TO splitting, so if the real crystal has a gap, the top of each band of modes may be too low.", "The remaining notes are on the crystal's structure and ground state.", "The crystal lies 76 meV per atom above another structure of this formula, one from the Materials Project in space group Pnma.", "The ground state's bands, in r²SCAN+rVV10, touch or overlap only slightly, and that functional can close a real gap."]}, "run_times": {"this_property": ["Our DFT code, r²SCAN+rVV10 single point (10 atoms, 288 k-points): 40 s on 4 vCPUs (Intel Xeon).", "Our DFT code, r²SCAN+rVV10 single point, 19 runs: from 31 s (10 atoms, 288 k-points) to 2.5 min (20 atoms, 144 k-points) on 16 vCPUs (Intel Xeon), summing to 24 min.", "phonopy, phonon spectrum and thermal properties from given force constants (10 atoms): 2 s on 4 vCPUs (AMD EPYC).", "phonopy, phonon density of states from given force constants (10 atoms): 1 s on 4 vCPUs (AMD EPYC).", "phonopy, phonon dispersion from given force constants (10 atoms): 2 s on 4 vCPUs (AMD EPYC).", "Together these used 6.5 vCPU-hours."]}}